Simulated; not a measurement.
{"formula": "RbYZnS3", "space_group": "Cmcm", "property": "refractive index and optical absorption", "method": {"name": "r²SCAN+rVV10 by independent particles, moved to HSE06's gap, without excitons, local fields, phonons or spin–orbit coupling", "program": "dft", "known_error": "In our tests on 54 crystals with direct gaps over 1.2 eV, it missed the refractive index measured below the gap by 3% on average, while Abbe numbers were about a quarter too high, and absorption near the edge was often only half the measured."}, "notes": ["The onsets share the error of HSE06's gap. In our tests on 150 semiconductors to which it gave 1 to 4 eV, HSE06 missed the measured gap by 0.3 eV on average, and was up to about 1 eV too narrow in ionic ones.", "Coordinates of k are in the reciprocal axes of the conventional cell.", "The remaining notes are on the crystal's structure and ground state.", "The gap in r²SCAN+rVV10 is typically 20 to 30% too narrow, by our tests."], "structure": {"cell": {"a": 3.975, "b": 14.489, "c": 10.507}, "sites": [["Rb", "4c", 0, 0.2591, 0.25], ["Y", "4a", 0, 0, 0], ["Zn", "4c", 0, 0.5404, 0.25], ["S", "4c", 0, 0.944, 0.25], ["S", "8f", 0, 0.3782, 0.5625]], "relaxed_in": "r²SCAN+rVV10", "starting_structure": "a calculated one, made by putting other elements into a structure from the Materials Project or the Crystallography Open Database and relaxing it with the learned potential PET-OMat"}, "values": {"refractive_index_at_long_wavelengths": 2.15, "electronic_permittivity": 4.64, "refractive_index_at_589_nm": 2.24, "refractive_index_at_589_nm_by_polarisation": {"along a": 2.28, "along b": 2.16, "along c": 2.28}, "birefringence_at_long_wavelengths": 0.103, "birefringence_at_589_nm": 0.122, "abbe_number": 18, "onset_of_direct_absorption_at_1_per_μm_eV": 3.79, "onset_above_band_gap_eV": 0.15, "onset_of_direct_absorption_at_10_per_μm_eV": 4.36, "direct_absorption_at_589_nm_per_μm": 0, "efficiency_of_an_ideal_solar_cell_0.5_μm_thick_by_direct_absorption_percent": 0.3}, "ground_state": {"method": "r²SCAN+rVV10", "program": "dft", "energy_above_hull_meV_per_atom": 8, "magnetic_order": "none"}, "notes_on_the_results": {"notes": ["Every transition is moved up by 0.64 eV, which makes the least direct gap 3.75 eV, as in HSE06. The band gap in HSE06 is 3.64 eV, and without phonons nothing is absorbed between the two.", "The transition across r²SCAN+rVV10's least direct gap, at the zone-boundary point k = (0, 1, 0), is weak: its Kane energy 2|p|²/m is 0.77 eV, as a mean over polarisations (2.3 along a, 0.00 along b and 0.00 along c). The first transition at that point whose mean Kane energy is 1 eV or more lies 0.68 eV higher.", "Some polarisation reaches 1 per μm at 3.75 eV, and at 3.93 eV all of them do, a spread of 0.18 eV. By axis, it is first reached at 3.75 eV along a, 3.93 eV along b and 3.91 eV along c.", "Up to 11 eV, the mean ε₂, smoothed by 0.1 eV, has peaks of 7.2 at 5.2 eV, 6.1 at 5.9 eV, 6.6 at 7.3 eV and 6.9 at 8.1 eV."]}, "run_times": {"this_property": ["HSE06 single point with band energies (12 atoms, 24 k-points, bands at 4 k-points): 12 s on 16 vCPUs (AMD EPYC).", "r²SCAN+rVV10 single point with independent-particle optics (12 atoms, 81 k-points, 116 bands, k·p interpolation between the k-points): 96 s on 4 vCPUs (Intel Xeon).", "r²SCAN+rVV10 single point with independent-particle optics (12 atoms, 81 k-points, 1 k-point for the optics, 35 empty bands): 43 s on 4 vCPUs (Intel Xeon).", "Together these used 12 vCPU-minutes."]}}